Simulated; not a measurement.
{"formula": "SrLaMnTaO6", "space_group": "Pc", "property": "surface energy and band edges", "of": {"face": "(0 1 1)", "terminations": ["O, with 2 Mn at 0.77 Å beneath it as cut", "Sr, with O at 0.09 Å beneath it as cut"]}, "method": {"name": "r²SCAN+U (U = 1.7 eV on Mn) on a slab", "program": "dft"}, "notes": ["The cut breaks 10.6 Sr–O (2.51 to 2.83 Å), 8.9 Mn–O (2.17 to 2.20 Å), 5.3 La–O (2.50 to 2.91 Å) and 1.8 Ta–O (1.99 Å) bonds per nm², for the two new faces together.", "The slab's two sides differ, so its energy and stress are their means, and any pair of numbers is in the order of the terminations.", "With a U, the d or f electrons at a face may have several states, and no other was sought.", "The slab is bare and stoichiometric. A learned potential (PET-OMat) chose its cut.", "The values leave out spin–orbit coupling.", "The remaining notes are on the crystal's structure and ground state.", "In our tests on oxides of divalent Mn or Ni, the gap in r²SCAN with a U was mostly too narrow, by up to 1.8 eV.", "r²SCAN+U can choose the wrong magnetic order, or give one to a crystal that really has none."], "caution": "Some of these results are doubtful; see the notes after them.", "structure": {"cell": {"a": 5.681, "b": 5.791, "c": 9.863, "beta": 125.13}, "sites": [["Sr", "2a", 0, 0.2137, 0], ["La", "2a", 0.4795, 0.2973, 0.4973], ["Mn", "2a", 0.2414, 0.2455, 0.7498], ["Ta", "2a", 0.7424, 0.2467, 0.2502], ["O", "2a", 0.0751, 0.0564, 0.2978], ["O", "2a", 0.4303, 0.4508, 0.2131], ["O", "2a", 0.5089, 0.038, 0.7021], ["O", "2a", 0.5799, 0.2793, 0.0124], ["O", "2a", 0.8865, 0.2251, 0.4894], ["O", "2a", 0.9933, 0.48, 0.7975]], "relaxed_in": "r²SCAN+U (U = 1.7 eV on Mn)", "starting_structure": "a calculated one from the Materials Project", "slab": {"atoms": 120, "thickness_A": 28.2, "surface_cell": {"a": 5.68, "b": 9.93, "gamma": 90.0}}}, "values": {"mean_surface_energy_J_per_m2": null, "ionisation_energy_eV": null, "electron_affinity_eV": null}, "ground_state": {"method": "r²SCAN+U", "program": "dft", "energy_above_hull_meV_per_atom": 0, "magnetic_order": "antiferromagnetic"}, "notes_on_the_results": {"notes": ["As cut, the slab has an electric field inside, from a polar cut or from charge that passes between its sides, and it wasn't relaxed. Another termination of this face needn't have one. Such a field tilts a slab's levels, and makes its energy depend on its thickness. So its figures are unreliable, and none is given as a value."], "on_the_method": {"known_error": "None applies, since it gives no value."}}, "run_times": {"this_property": ["The learned potential PET-OMat, first guess at the structure, which DFT may not use (40 atoms): 11 s on 4 vCPUs (AMD EPYC).", "The learned potential PET-OMat, screening and relaxations of candidate slabs, 5 runs: from 85 s (at most 96 atoms, 1 face) to 7.6 min (at most 200 atoms, 10 faces) on 16 vCPUs, summing to 14 min.", "r²SCAN+U relaxation in a fixed cell, 8 runs (spin-polarised, cell with vacuum): from 1.8 min (80 atoms, 3 k-points, 9 steps) to 7.7 min (80 atoms, 28 k-points, 6 steps) on 16 vCPUs (AMD EPYC), summing to 26 min.", "r²SCAN+U relaxation in a fixed cell (120 atoms, 28 k-points, spin-polarised, cell with vacuum, 7 steps): 11 min on 32 vCPUs (AMD EPYC).", "r²SCAN+U single point, 23 runs (spin-polarised): from 32 s (40 atoms, 24 k-points) to 12 min (80 atoms, 60 k-points, cell with vacuum) on 16 vCPUs, summing to 90 min.", "r²SCAN+U single point, 5 runs (120 atoms, spin-polarised, cell with vacuum): from 13 min (60 k-points) to 21 min (50 k-points) on 32 vCPUs (AMD EPYC), summing to 79 min.", "r²SCAN+U single point with band energies, 5 runs (spin-polarised): from 19 s (40 atoms, 12 k-points, bands at 1 k-point) to 10 min (120 atoms, 8 k-points, bands at 22 k-points, cell with vacuum) on 16 vCPUs (AMD EPYC), summing to 30 min.", "HSE06 single point with band energies (40 atoms, 12 k-points, bands at 4 k-points, spin-polarised): 2.2 min on 16 vCPUs (AMD EPYC).", "HSE06 single point, 4 runs (80 atoms, spin-polarised, cell with vacuum): from 4.2 min (3 k-points) to 17 min (12 k-points) on 16 vCPUs (AMD EPYC), summing to 34 min.", "Together these used 100 vCPU-hours.", "These runs were for 7 cuts of its faces together."]}}